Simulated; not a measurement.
{"material": "amorphous SiO₂/largely crystalline HfO₂ with an oxide layer of 75% Zr and 25% Nb", "family": "dipole layers between amorphous silica and largely crystalline hafnia", "design": {"dopant": "Nb", "codopant": "Zr", "share": 75}, "added_cations_1e14_per_cm2": {"Nb": 1.81, "Zr": 5.44}, "method": "Learned potentials made this structure. NEP89 quenched the two films, and PET-MAD relaxed them, and then, with every mass set to 25 u, melted the middle of the stack at 5000 K, held it at 3200 K for 4.5 ps, cooled it to 1400 K in 9 ps and then to 100 K, and relaxed it. r²SCAN at 500 eV (PAW, Γ point, dipole correction) then relaxed it for up to 12 steps, towards 0.12 eV/Å. Atoms tagged 0 stayed where the potentials put them, and those tagged 2 moved as one body. The undoped stacks' and crystalline oxides' values were calculated beforehand in the DFT code, with the same PAW files. A threshold shift is the vacuum step of a blank, which is the same stack with a layer of HfO₂, less this stack's.", "check_against_measurements": "This method missed its check: for six elements, differences between mean shifts were 0.32 V off, where 0.25 was allowed and predicting no change gives 0.44. That supports a large change's direction, and not its size. The other quantities are unchecked. No measured shift was compared for Nb. No measured shift was compared for Zr.", "limits": "There is no silicon channel, gate metal or fixed charge, and the layer was put at the interface by hand. The potentials have no explicit long-range electrostatics. PET-MAD's energies favour large dipoles more than r²SCAN's do, so it probably exaggerates differences between layers. The slab's free faces can set its gap. The melt's height is fixed by an assumed volume for each oxide, which the added thickness mostly repeats.", "note": "This is one small glass. Its step scatters from glass to glass by 0.6 to 1.2 V, depending on the layer, so only the mean of many is a prediction. A state's shares are as the DFT code divides it among the atoms, and another division would give other shares.", "zero_of_the_shifts": "The blank only adds HfO₂ to HfO₂, which should shift nothing, yet its vacuum step lies 0.26 ± 0.05 V from that of the stack with no layer, for an unknown cause. So the zero of these shifts is unsure by about that much, and those from the blank were mostly more negative than the measured ones. This layer's mean shift is negative from the blank and positive from the stack with no layer, so the calculation doesn't show which way it moves a threshold.", "threshold_shift_of_all_cells_V": {"mean": -0.087, "standard_error": 0.065, "cells": 128, "mean_from_the_stack_with_no_layer": 0.178}, "r2SCAN": {"vacuum_step_hafnia_less_silica_eV": -2.45, "slab_gap_eV": 3.376, "highest_filled_state_shares": {"Si": 0.02, "O": 0.96, "Hf": 0.0, "Zr": 0.02, "Nb": 0.0}, "lowest_empty_state_shares": {"Si": 0.0, "O": 0.32, "Hf": 0.04, "Zr": 0.08, "Nb": 0.56}, "threshold_shift_V": 0.597, "largest_force_left_eV_per_angstrom": 0.077, "dopants": {"Nb": {"effective_coordination_number": 5.13, "oxygen_bond_angstrom": 1.963, "share_of_its_oxygens_on_Si": 0.0, "share_of_its_oxygens_on_Hf": 0.82}, "Zr": {"effective_coordination_number": 5.15, "oxygen_bond_angstrom": 2.064, "share_of_its_oxygens_on_Si": 0.44, "share_of_its_oxygens_on_Hf": 0.48}}, "Si_O_Si_bridges": 41, "oxygens_on_one_Si": 14, "O_O_bonds": 0}, "structure_from_the_learned_potentials": {"cell_angstrom": [10.5, 10.5, 29.0], "elements": "Si Si Si O O O O O Si O O O O O O O O O Si O Si O O O Si O O O O O Si O Si O O Si Si O Si Si Si O O O Si O O O Si O O Si O Si Si O O O O O O O O Si O O O Si Si O Si Si Hf O O Hf Hf O Hf O O O O O O Hf O Hf O Hf Hf O O Hf Hf O O O O Hf O O Hf O O O O Hf Hf Hf O Hf O O O O O Hf O O O O O Hf O Hf Hf O Hf O O O Hf O Hf O O O O O Hf O O O Zr O O O Zr O O Nb Zr O O Zr O Zr Nb O O O O Zr O O O O O", "tags": "1010001100100101101101001010101101011000111101100110110100011001010110001221222122211212222212121222111211211122111121211121212211112222212111211111111111111111111111111", "positions_angstrom": [[5.219, 9.467, 10.377], [5.356, 6.507, 5.732], [5.483, 1.709, 9.093], [4.18, 5.397, 5.571], [1.628, 4.806, 5.499], [1.114, 8.47, 7.666], [4.892, 2.661, 10.27], [6.036, 4.369, 12.021], [8.049, 5.33, 5.944], [6.78, 2.412, 8.396], [2.072, 9.808, 12.335], [6.089, 2.103, 5.88], [2.906, 4.525, 7.795], [6.026, 2.304, 13.672], [0.042, 10.028, 5.867], [8.396, 2.773, 11.158], [1.037, 4.829, 12.856], [6.75, 5.894, 5.138], [3.129, 5.548, 9.073], [5.869, 9.088, 11.797], [1.043, 8.726, 6.074], [5.6, 8.14, 9.537], [2.514, 9.02, 5.514], [9.442, 9.755, 8.2], [0.441, 1.646, 9.477], [4.476, 9.098, 7.418], [3.616, 9.621, 10.316], [7.927, 3.803, 6.452], [6.168, 8.307, 16.361], [8.487, 1.21, 6.649], [9.329, 3.98, 10.561], [1.835, 1.03, 10.078], [0.017, 8.71, 8.824], [9.288, 5.069, 11.769], [3.513, 2.834, 5.858], [2.099, 10.032, 10.733], [9.001, 1.341, 11.664], [0.571, 7.324, 5.413], [4.574, 1.642, 6.231], [4.758, 7.742, 8.252], [6.295, 3.906, 13.563], [9.808, 0.822, 10.348], [5.896, 0.31, 9.792], [6.478, 9.766, 14.144], [0.358, 5.767, 5.852], [0.176, 3.196, 9.952], [0.92, 9.101, 10.104], [5.62, 6.753, 7.314], [9.351, 6.058, 8.378], [2.029, 5.556, 10.292], [8.82, 4.846, 9.3], [4.083, 9.208, 5.837], [4.556, 5.168, 9.809], [2.269, 5.413, 11.96], [9.804, 0.37, 7.071], [9.687, 7.38, 9.222], [4.896, 7.964, 5.113], [0.142, 5.61, 7.473], [4.504, 1.344, 7.836], [8.396, 6.315, 18.178], [3.466, 4.278, 12.002], [0.369, 1.413, 7.776], [4.37, 0.25, 5.413], [4.761, 4.102, 11.028], [9.456, 5.36, 5.117], [3.817, 8.821, 14.99], [3.315, 7.041, 8.418], [4.787, 9.268, 16.198], [7.144, 9.489, 12.684], [8.207, 6.273, 7.264], [3.06, 4.377, 6.172], [7.349, 2.369, 6.86], [4.422, 5.206, 16.342], [9.89, 5.236, 23.831], [6.393, 8.043, 23.886], [6.567, 7.394, 18.332], [1.143, 9.194, 23.456], [9.892, 10.486, 23.832], [8.14, 3.943, 23.46], [7.878, 4.086, 14.108], [1.142, 7.724, 22.065], [1.14, 5.2, 21.873], [2.89, 5.236, 23.827], [8.395, 3.734, 18.016], [1.295, 1.104, 18.328], [2.892, 1.36, 22.357], [2.761, 6.359, 20.12], [8.144, 9.193, 23.46], [6.388, 2.793, 23.887], [6.391, 1.357, 22.362], [1.141, 3.944, 23.455], [8.139, 2.472, 22.074], [8.11, 8.794, 18.259], [2.892, 6.61, 22.357], [8.279, 4.966, 19.749], [4.65, 10.449, 21.874], [9.851, 9.069, 19.896], [2.892, 8.046, 23.882], [4.647, 5.2, 21.875], [4.642, 3.944, 23.457], [8.116, 1.142, 18.289], [8.303, 6.42, 14.98], [8.069, 10.232, 19.746], [8.142, 7.723, 22.071], [5.361, 4.718, 14.638], [4.632, 6.553, 18.426], [8.141, 5.197, 21.877], [2.808, 7.627, 18.448], [7.914, 4.65, 16.166], [2.864, 2.438, 18.669], [4.644, 7.724, 22.069], [9.889, 1.358, 22.36], [2.898, 1.122, 20.265], [9.926, 3.774, 19.998], [0.926, 6.244, 18.027], [6.513, 6.316, 20.156], [8.141, 10.448, 21.877], [6.482, 2.353, 18.391], [6.391, 5.234, 23.834], [9.891, 1.066, 20.146], [10.065, 4.675, 15.684], [10.204, 1.991, 16.384], [1.14, 10.449, 21.873], [10.011, 2.309, 18.36], [9.895, 8.045, 23.883], [4.611, 10.286, 19.721], [4.645, 9.194, 23.458], [1.139, 2.473, 22.066], [1.087, 4.968, 19.766], [8.507, 0.04, 15.351], [2.937, 3.839, 20.097], [1.215, 3.644, 18.173], [6.393, 6.607, 22.361], [4.642, 2.474, 22.068], [9.891, 6.609, 22.359], [6.392, 10.484, 23.836], [2.893, 10.486, 23.826], [6.415, 1.054, 20.216], [2.89, 2.796, 23.881], [0.936, 9.704, 14.819], [4.654, 5.024, 19.767], [4.651, 1.391, 18.414], [9.892, 2.795, 23.884], [9.941, 6.358, 20.176], [8.024, 8.396, 15.201], [6.752, 2.783, 16.379], [6.389, 3.84, 19.735], [0.878, 6.732, 14.684], [2.216, 8.475, 13.828], [1.112, 8.752, 18.224], [7.812, 0.308, 12.03], [1.258, 5.553, 16.103], [6.684, 1.124, 15.088], [2.963, 9.076, 19.954], [4.105, 9.126, 17.702], [10.293, 0.774, 14.864], [8.265, 8.406, 13.16], [1.149, 10.197, 19.768], [9.852, 7.804, 18.332], [6.364, 5.639, 16.945], [2.564, 4.341, 15.703], [4.322, 3.914, 17.919], [5.239, 0.324, 16.128], [9.757, 5.394, 13.633], [6.17, 9.029, 19.64], [2.982, 6.67, 16.536], [9.881, 1.514, 13.029], [9.668, 8.078, 16.523], [2.624, 6.879, 12.588]]}, "structure_after_r2SCAN": {"cell_angstrom": [10.5, 10.5, 29.0], "elements": "Si Si Si O O O O O Si O O O O O O O O O Si O Si O O O Si O O O O O Si O Si O O Si Si O Si Si Si O O O Si O O O Si O O Si O Si Si O O O O O O O O Si O O O Si Si O Si Si Hf O O Hf Hf O Hf O O O O O O Hf O Hf O Hf Hf O O Hf Hf O O O O Hf O O Hf O O O O Hf Hf Hf O Hf O O O O O Hf O O O O O Hf O Hf Hf O Hf O O O Hf O Hf O O O O O Hf O O O Zr O O O Zr O O Nb Zr O O Zr O Zr Nb O O O O Zr O O O O O", "tags": "1010001100100101101101001010101101011000111101100110110100011001010110001221222122211212222212121222111211211122111121211121212211112222212111211111111111111111111111111", "positions_angstrom": [[5.23, 9.468, 10.342], [5.356, 6.507, 5.732], [5.494, 1.7, 9.076], [4.18, 5.397, 5.571], [1.628, 4.806, 5.499], [1.114, 8.47, 7.666], [4.932, 2.651, 10.265], [6.244, 4.497, 11.777], [8.049, 5.33, 5.944], [6.78, 2.412, 8.396], [2.053, 9.86, 12.306], [6.089, 2.103, 5.88], [2.906, 4.525, 7.795], [6.295, 2.441, 13.416], [0.042, 10.028, 5.867], [8.527, 2.89, 11.146], [1.254, 4.87, 12.86], [6.75, 5.894, 5.138], [3.172, 5.543, 9.044], [5.933, 9.134, 11.752], [1.043, 8.726, 6.074], [5.599, 8.119, 9.542], [2.514, 9.02, 5.514], [9.442, 9.755, 8.2], [0.508, 1.677, 9.418], [4.476, 9.098, 7.418], [3.63, 9.613, 10.323], [7.927, 3.803, 6.452], [6.377, 8.402, 16.084], [8.487, 1.21, 6.649], [9.469, 4.032, 10.466], [1.877, 1.038, 10.044], [0.017, 8.71, 8.824], [9.586, 5.223, 11.556], [3.513, 2.834, 5.858], [2.111, 10.044, 10.701], [9.088, 1.42, 11.553], [0.571, 7.324, 5.413], [4.574, 1.642, 6.231], [4.758, 7.742, 8.252], [6.581, 4.034, 13.294], [9.827, 0.881, 10.226], [5.912, 0.294, 9.747], [6.714, 9.854, 14.004], [0.358, 5.767, 5.852], [0.297, 3.233, 9.88], [0.918, 9.116, 10.102], [5.62, 6.753, 7.314], [9.351, 6.058, 8.378], [2.129, 5.549, 10.306], [8.817, 4.802, 9.224], [4.083, 9.208, 5.837], [4.632, 5.165, 9.698], [2.47, 5.451, 11.94], [9.804, 0.37, 7.071], [9.693, 7.374, 9.233], [4.896, 7.964, 5.113], [0.142, 5.61, 7.473], [4.504, 1.344, 7.836], [8.646, 6.485, 17.841], [3.675, 4.334, 11.985], [0.369, 1.413, 7.776], [4.37, 0.25, 5.413], [4.895, 4.138, 10.925], [9.456, 5.36, 5.117], [4.123, 9.107, 14.692], [3.315, 7.041, 8.418], [5.102, 9.492, 15.899], [7.271, 9.56, 12.504], [8.207, 6.273, 7.264], [3.06, 4.377, 6.172], [7.349, 2.369, 6.86], [4.664, 5.465, 16.013], [10.127, 5.431, 23.452], [6.63, 8.238, 23.508], [6.806, 7.56, 18.011], [1.38, 9.389, 23.077], [10.129, 10.681, 23.453], [8.378, 4.139, 23.081], [8.169, 4.22, 13.81], [1.379, 7.919, 21.686], [1.377, 5.395, 21.494], [3.127, 5.432, 23.448], [8.594, 3.886, 17.716], [1.524, 1.323, 17.955], [3.129, 1.556, 21.978], [2.995, 6.565, 19.747], [8.381, 9.388, 23.081], [6.626, 2.989, 23.508], [6.628, 1.552, 21.983], [1.378, 4.139, 23.076], [8.376, 2.668, 21.695], [8.334, 8.962, 17.909], [3.129, 6.806, 21.978], [8.499, 5.139, 19.395], [4.887, 10.645, 21.495], [10.069, 9.28, 19.547], [3.13, 8.242, 23.503], [4.884, 5.396, 21.496], [4.879, 4.139, 23.078], [8.353, 1.307, 17.924], [8.466, 6.555, 14.748], [8.283, 10.41, 19.376], [8.379, 7.918, 21.692], [5.727, 4.894, 14.406], [4.835, 6.776, 18.051], [8.378, 5.392, 21.498], [3.039, 7.859, 18.077], [8.106, 4.811, 15.874], [3.087, 2.66, 18.291], [4.881, 7.92, 21.69], [10.126, 1.553, 21.981], [3.115, 1.324, 19.886], [10.174, 3.982, 19.641], [1.187, 6.455, 17.684], [6.73, 6.5, 19.804], [8.378, 10.643, 21.498], [6.714, 2.528, 18.043], [6.628, 5.429, 23.455], [10.131, 1.273, 19.782], [10.267, 4.836, 15.482], [10.375, 2.162, 16.053], [1.377, 10.645, 21.494], [10.224, 2.503, 18.015], [10.132, 8.241, 23.504], [4.826, 10.489, 19.334], [4.882, 9.389, 23.079], [1.376, 2.668, 21.687], [1.326, 5.176, 19.399], [8.839, 0.108, 15.069], [3.153, 4.035, 19.738], [1.436, 3.883, 17.766], [6.63, 6.803, 21.982], [4.879, 2.67, 21.689], [10.128, 6.804, 21.98], [6.629, 10.679, 23.457], [3.13, 10.682, 23.447], [6.644, 1.252, 19.839], [3.127, 2.992, 23.502], [1.266, 9.781, 14.854], [4.877, 5.223, 19.386], [4.856, 1.627, 18.063], [10.129, 2.991, 23.506], [10.181, 6.564, 19.814], [8.244, 8.534, 14.95], [7.021, 2.934, 16.045], [6.599, 4.026, 19.384], [0.998, 6.9, 14.462], [2.433, 8.531, 13.768], [1.335, 8.96, 17.888], [7.861, 0.438, 11.917], [1.478, 5.669, 15.825], [7.073, 1.281, 14.789], [3.191, 9.278, 19.6], [4.341, 9.372, 17.373], [10.64, 0.845, 14.642], [8.44, 8.501, 12.907], [1.38, 10.413, 19.396], [10.087, 7.997, 18.004], [6.586, 5.746, 16.757], [2.864, 4.538, 15.418], [4.523, 4.152, 17.572], [5.694, 0.505, 15.947], [9.946, 5.558, 13.421], [6.396, 9.235, 19.288], [3.181, 6.929, 16.121], [10.046, 1.529, 12.854], [9.919, 8.232, 16.209], [2.868, 6.919, 12.534]]}, "run_times": ["melt and quench of 2 cells with the learned potential PET-MAD, 64 runs (169 atoms): 2,537 to 5,374 s each on 4 vCPUs (AMD EPYC, Intel Xeon).", "r²SCAN relaxation, 128 runs (169 atoms): 93 to 1,081 s each on 16 vCPUs (AMD EPYC, Intel Xeon).", "HSE06 single point, 4 runs (169 atoms): 486 to 819 s each on 16 vCPUs (AMD EPYC, Intel Xeon)."]}